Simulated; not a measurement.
{"formula": "CaIrSb", "space_group": "Pnma", "property": "orbital make-up of the electronic states", "method": {"name": "r²SCAN, with Löwdin's projections of the states", "program": "our DFT code", "known_error": "In our tests on 61 crystals, our DFT code and VASP agreed within 0.05 eV on a centre and 1 point on a share nine times in ten, but another choice of orbitals often changes a share by 10 to 60% of itself, and typically moves a centre by 0.1 eV, or by 0.3 for an early metal's d and 0.7 for a metal's p."}, "notes": ["Our DFT code projects the states on free atoms' orbitals, made orthogonal by Löwdin's method, and our own script averages over energy, so counts and shares are approximate.", "A shell's centre is the mean energy of the middle 80% of its filled states, over all its element's atoms, and its marks are the means around their 10% and 90% points. Its count includes its share of the bonds, so a formally empty shell has one too.", "Energies are from the Fermi level, and states are counted down to −12 eV, or −17 for Sb 5s and Sb 5p. A shell may have gaps between its marks, so its centre is a mean and needn't be a level. Weight in a distant band can pull a mark far out, and the centre too.", "Densities of states are of both spins, and are converged to about 5%, except beside narrow peaks and in dips. Those at the Fermi level are averaged over about 0.1 eV, so beside a steep edge they take in its tail.", "The rest of the states lies in shells that aren't named, such as most elements' outer s, or in no orbital, as between the atoms. Most metals' empty p shells aren't projected on, so their neighbours' counts and shares take in part of that weight.", "The empty d shell of Ca is projected on for the shares, and not for the counts.", "The d shell of Ca is wide enough to take in part of the neighbours' states, so its weight at the Fermi level can be too high.", "These states are calculated without spin–orbit coupling, which would split Ir 5d and Sb 5p."], "structure": {"cell": {"a": 7.347, "b": 4.56, "c": 7.738}, "sites": [["Ca", "4c", 0.0137, 0.25, 0.1922], ["Ir", "4c", 0.304, 0.25, 0.9064], ["Sb", "4c", 0.1786, 0.25, 0.5848]], "relaxed_in": "r²SCAN", "starting_structure": "a calculated one, made by putting other elements into a structure from the Materials Project or the Crystallography Open Database and relaxing it with the learned potential PET-OMat"}, "values": {"filled_shells": {"Ir 5d": {"electrons_per_atom": 8.5, "centre_eV": -2.35, "lower_mark_eV": -4.3, "upper_mark_eV": -0.9}, "Sb 5s": {"electrons_per_atom": 1.6, "centre_eV": -10.17, "lower_mark_eV": -11.1, "upper_mark_eV": -6.0}, "Sb 5p": {"electrons_per_atom": 3.8, "centre_eV": -3.75, "lower_mark_eV": -5.6, "upper_mark_eV": -0.6}}, "states_at_the_fermi_level_per_eV_per_atom": 0.47, "mean_states_per_eV_per_atom_in_ranges_from_the_fermi_level": {"−1.5 to 0 eV": 0.64, "−0.3 to 0 eV": 0.5, "0 to 0.3 eV": 0.45, "0 to 1.5 eV": 0.37}, "shares_at_the_fermi_level_percent": {"Ir 5d": 39, "Sb 5p": 27, "Ca 3d": 18, "Sb 5s": 3, "the rest": 12}, "states_at_the_fermi_level_per_eV_per_atom_of_its_element": {"Ca 3d": 0.26, "Ir 5d": 0.55, "Sb 5s": 0.042, "Sb 5p": 0.39}}, "ground_state": {"method": "r²SCAN", "program": "our DFT code", "energy_above_hull_meV_per_atom": 20, "magnetic_order": "none"}, "notes_on_the_results": {"notes": ["Within 1.5 eV of the Fermi level the density of states, per eV and atom and averaged over about 0.1 eV, is highest (0.94) at the lower end of that range. Within 1.5 eV of the Fermi level it is lowest (0.22) at the upper end of that range."]}, "run_times": {"this_property": ["Our DFT code, r²SCAN single point with density of states, 2 runs (12 atoms, 200 k-points, 1,215-point k-mesh for the density of states): 34 to 35 s each on 16 vCPUs (AMD EPYC).", "Of these, the runs added for the analysis of the shells (methods run: r²SCAN) used 9.3 vCPU-minutes.", "Of these, the runs added for the analysis of the Fermi level (methods run: r²SCAN) used 9.1 vCPU-minutes.", "A calculation may also rest on runs that weren't added for it."]}}